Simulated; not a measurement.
{"formula": "IrSb3", "space_group": "Im-3", "property": "the elastic constants, and the bulk, shear and Young's moduli, in a hybrid", "method": {"name": "small strains in a hybrid, starting from the crystal as relaxed in HSEsol", "program": "dft", "run_in": "HSEsol", "as_run": ["The DFT code strained the relaxed crystal in HSEsol. Its stresses are corrected for a coarse k-mesh by runs of r²SCAN."], "in_general": "The crystal is strained slightly along each independent direction, in the hybrid that relaxed it and its own magnetic order. Each cell's atoms are relaxed on a coarse k-mesh, and r²SCAN's change of stress on a fine one corrects for that, except in a magnetic or correlated insulator, or where a strain nearly closes r²SCAN's gap. The moduli are Hill's means at 0 K. The DFT code relaxes the crystal and each strained cell's atoms, and gives the stresses. Our own scripts combine them and fit the constants."}, "notes": ["The DFT code strained the relaxed crystal in HSEsol. Its stresses are corrected for a coarse k-mesh by runs of r²SCAN."], "values": {"bulk_modulus_in_GPa": 123, "shear_modulus_in_GPa": 76, "Young's_modulus_in_GPa": 188}, "structure": {"cell": {"a": 9.205}, "sites": [["Ir", "8c", 0.25, 0.25, 0.25], ["Sb", "24g", 0, 0.1533, 0.3404]], "relaxed_in": "HSEsol", "starting_structure": "a measured one from the Crystallography Open Database"}, "notes_on_the_results": {"notes": ["Elastic constants in GPa (atoms relaxed under strains of about 1%): C₁₁ = 245, C₁₂ = 61.6, C₄₄ = 66.3.", "A polycrystal, by Hill's mean: bulk modulus 123 GPa, shear modulus 75.6 GPa, Young's modulus 188 GPa, Poisson's ratio 0.24.", "Held at the hybrid's lattice and not its own, and with its atoms relaxed, r²SCAN gives a bulk modulus of 131 GPa and a shear modulus of 72.9 GPa."]}, "run_times": {"this_calculation": ["r²SCAN relaxation in a fixed cell for the elastic constants, 3 runs (16 atoms, 6×6×6 k-mesh, 4 steps): 13 to 35 s each on 16 vCPUs (AMD EPYC), summing to 81 s.", "HSEsol relaxation in a fixed cell for the elastic constants, 2 runs (16 atoms, 2×2×2 k-mesh, 4 steps): 2.3 to 2.7 min each on 16 vCPUs (AMD EPYC).", "r²SCAN single point for the elastic constants, 2 runs (16 atoms, 2×2×2 k-mesh): 7 s each on 4 vCPUs (AMD EPYC).", "r²SCAN single point for the elastic constants, 2 runs (16 atoms, 6×6×6 k-mesh): 11 to 41 s each on 16 vCPUs.", "Together these used 1.9 vCPU-hours."]}}